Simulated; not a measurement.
{"formula": "Mg2SbH", "space_group": "P2_1/m", "property": "electric field gradients and quadrupole couplings", "method": {"name": "r²SCAN", "program": "dft", "known_error": "In our tests on 74 crystals, 83 quadrupole couplings of various elements lay typically 10% from the measured ones, and within 25% four times in five, though small ones can be far off."}, "notes": ["The gradients are for atoms at rest. Vzz is the tensor's principal value of largest size. A coupling is the size of eQVzz/h, for the isotope's tabulated quadrupole moment Q (Stone, IAEA, INDC(NDS)-0833, 2021). A site's number counts its element's sites in the structure's order.", "Spin–orbit coupling is left out, which can move the gradients at and beside Sb. In our tests it moved some heavy elements' by next to nothing, and Bi's in Bi₂Se₃ by over half.", "Our tests had no ²H.", "The remaining notes are on the crystal's structure and ground state.", "The gap in r²SCAN is typically 20 to 30% too narrow, by our tests."], "caution": "Some of these results are doubtful; see the notes after them.", "values": {"sites": {"Mg1": {"Vzz_1e21_V_per_m2": -1.27, "asymmetry": 0.11, "isotope": "25Mg", "quadrupole_coupling_size_MHz": 6.11, "highest_NQR_line_MHz": 1.83}, "Mg2": {"Vzz_1e21_V_per_m2": -1.61, "asymmetry": 0.23, "isotope": "25Mg", "quadrupole_coupling_size_MHz": 7.75, "highest_NQR_line_MHz": 2.3}, "Sb": {"Vzz_1e21_V_per_m2": -1.14, "asymmetry": 0.91, "Vzz_axis": "at 47° to its shortest bond (to Mg)", "isotope": "121Sb", "quadrupole_coupling_size_MHz": 14.9, "highest_NQR_line_MHz": 4.0}, "H": {"Vzz_1e21_V_per_m2": 0.86, "asymmetry": 0.2, "isotope": "2H", "quadrupole_coupling_size_MHz": 0.059, "highest_NQR_line_MHz": 0.047}}}, "structure": {"cell": {"a": 5.836, "b": 4.498, "c": 7.267, "beta": 109.02}, "sites": [["Mg", "2e", 0.1437, 0.25, 0.1723], ["Mg", "2e", 0.7441, 0.25, 0.422], ["Sb", "2e", 0.1418, 0.25, 0.7831], ["H", "2e", 0.4202, 0.25, 0.3821]], "relaxed_in": "r²SCAN", "starting_structure": "a calculated one from the Alexandria database"}, "ground_state": {"method": "r²SCAN", "program": "dft", "energy_above_hull_meV_per_atom": 58, "magnetic_order": "none"}, "notes_on_the_results": {"notes": ["By Löwdin's projections, Sb's p orbital along the axis of Vzz holds 1.68 electrons, and the two across it 1.65 each on average. These counts move charge from anions to cations, so they compare only between sites with like neighbours, and to about 0.03 electron. In our tests an imbalance of under 0.2 electron followed the gradient poorly.", "Where the asymmetry is near 1, Vzz's sign and axis say little.", "The remaining notes are on the crystal's structure and ground state.", "The crystal's relaxation began in space group P2_1 with 8 atoms in the primitive cell, and ended within 0.03 Å of the higher symmetry of space group P2_1/m."]}, "run_times": {"this_property": ["r²SCAN single point with electric field gradients (8 atoms, 210 k-points): 18 s on 4 vCPUs (Intel Xeon).", "r²SCAN single point (8 atoms, 210 k-points): 24 s on 4 vCPUs (Intel Xeon).", "Together these used 2.8 vCPU-minutes."]}}